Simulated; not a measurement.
{"formula": "LaGaPo2", "space_group": "R-3m", "property": "relaxed structure and formation energy", "method": {"name": "r²SCAN+rVV10", "program": "our DFT code", "known_error": "On compounds with a large volume per atom in our tests, it missed measured formation enthalpies by 0.06 eV per atom and volumes by 1.7% on average."}, "notes": ["The values with spin–orbit coupling rest on a further run, with no atom moved. All the others leave it out. In our tests on six compounds, our DFT code and VASP differed by 0.01 eV per atom on average in the coupling's effect on the formation energy.", "The hull is built from a list of measured and predicted phases of these elements, in the same method. Most of those were relaxed by a learned potential and then loosely by DFT, which in a few left the potential's cell as it was.", "Without spin–orbit coupling, which lowers free atoms of Tl, Pb, Bi and Po, the cohesive energy is too high.", "The density takes Po's mass number as 209.", "Nearly all the compounds of Po from which the hull is built are copies of like elements' compounds, so a missing competing phase is likelier than usual.", "Polonium has no stable isotope, so this crystal is radioactive.", "Without spin–orbit coupling, the gap in r²SCAN+rVV10 of a compound of Pb, Bi or Po can be far wider than the real one, as it is in PbTe and Bi₂Te₃.", "With spin–orbit coupling a gap in r²SCAN+rVV10 is usually too narrow, so it needn't be nearer the real one than the gap without."], "caution": "Some of these results are doubtful; see the notes after them.", "values": {"formation_energy_eV_per_atom": -0.901, "energy_above_hull_meV_per_atom": 136, "cohesive_energy_eV_per_atom": 3.94, "band_gap_eV": 0.63, "gap_is_direct": false, "least_direct_gap_eV": 1.36, "density_g_per_cm3": 7.27, "volume_Å3_per_atom": 35.8, "magnetic_order": "none", "formation_energy_with_spin_orbit_eV_per_atom": -0.809, "band_gap_with_spin_orbit_eV": 0.32, "least_direct_gap_with_spin_orbit_eV": 1.05, "dimensions_of_bonding": 3, "is_polar": false, "nearest_neighbours_Å": {"Ga–Po": 3.29, "La–Po": 3.31}, "neighbours": {"Ga": "6 Po at 3.29 Å [octahedron]", "La": "6 Po at 3.31 Å [octahedron]", "Po": "3 Ga at 3.29 Å and 3 La at 3.31 Å"}, "lowest_mixture_of_other_formulas": [{"formula": "La2Po3", "space_group": "Pnma", "share_of_atoms": 0.625, "formation_energy_eV_per_atom": -1.559, "structure_is_by_analogy": true}, {"formula": "GaPo", "space_group": "C2/m", "share_of_atoms": 0.25, "formation_energy_eV_per_atom": -0.25, "structure_is_by_analogy": true}, {"formula": "Ga", "share_of_atoms": 0.125}], "energy_above_that_mixture_meV_per_atom": 136}, "structure": {"cell": {"a": 4.623, "c": 23.209}, "sites": [["Ga", "3a", 0, 0, 0], ["La", "3b", 0, 0, 0.5], ["Po", "6c", 0, 0, 0.2507]], "relaxed_in": "r²SCAN+rVV10", "before_relaxation": {"source": "a guess, made by putting other elements into a structure that a learned potential had relaxed, and scaling its cell", "space_group": "R-3m", "cell": {"a": 4.828, "c": 25.152}, "sites": [["Ga", "3a", 0, 0, 0], ["La", "3b", 0, 0, 0.5], ["Po", "6c", 0, 0, 0.2404]]}}, "notes_on_the_results": {"notes": ["DFT reaches this structure both by itself and after a learned potential has taken the relaxation's first steps. No distortion of lower symmetry was looked for, except any that an order of spins or orbitals brings, so the crystal may be unstable against one.", "With a gap as narrow as this crystal's, r²SCAN+rVV10 can put the wrong valley lowest, as it does in Ge.", "The crystal's strongest bonds, judged by their lengths, formed layers before its relaxation, and now form a three-dimensional network. A bond that joins them, Ga–Po, has shortened from 3.64 to 3.29 Å.", "The formation energy is relative to double hcp La, α-Ga and simple cubic Po.", "Another structure of this formula, one built by analogy with a form of LaGaTe₂, in space group P2_1/m, lies 114 meV per atom below the crystal. That structure has a formation energy of −1.014 eV per atom and 31.4 Å³ per atom, and is listed with 8 atoms in its primitive cell. On its own mesh of k-points, that structure's gap is 1.2 eV in r²SCAN+rVV10.", "No moments survive from a start with parallel spins.", "The band gap is indirect, from the zone-boundary point k = (0, 0, 1.5) to the zone-boundary point k = (0, 0.5, 1). The least direct gap lies at the zone-boundary point k = (0, 0, 1.5). Here k is in the reciprocal axes of the conventional cell."]}, "run_times": {"relaxation_and_ground_state": ["The learned potential PET-MAD, first guess at the structure, which DFT may not use (4 atoms): 12 s on 4 vCPUs (AMD EPYC).", "Our DFT code, r²SCAN+rVV10 single point, 3 runs (4 atoms): from 13 s (108 k-points) to 22 s (64 k-points, spin-polarised) on 4 vCPUs (Intel Xeon), summing to 56 s.", "Our DFT code, r²SCAN+rVV10 relaxation, 4 runs (4 atoms): from 53 s (64 k-points, 6 steps) to 2.1 min (64 k-points, 12 steps) on 4 vCPUs (Intel Xeon), summing to 5.3 min.", "Our DFT code, r²SCAN+rVV10 single point with band energies, 2 runs (4 atoms, 196 k-points): 19 s (bands at 8 k-points) and 29 s (bands at 98 k-points) on 4 vCPUs (Intel Xeon).", "Our DFT code, r²SCAN+rVV10+SOC single point with band energies (4 atoms, 108 k-points, bands at 9 k-points): 34 s on 4 vCPUs (AMD EPYC).", "Our DFT code, r²SCAN+rVV10+SOC single point with band energies (4 atoms, 108 k-points, with a search for the band edges over many further k-points): 44 s on 16 vCPUs (Intel Xeon).", "Together these used 43 vCPU-minutes."]}}